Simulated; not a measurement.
{"formula": "Bi4MnSe7", "space_group": "Cm", "property": "band gap", "method": {"name": "HSE06, without phonons or spin–orbit coupling", "program": "dft", "known_error": "In our tests on 44 magnetic insulators of 3d metals, HSE06 missed the measured gap, mostly an edge of absorption, by 0.7 eV on average, and was usually too wide."}, "notes": ["Whether the gap is direct is judged in the zone of the magnetic cell, which is twice as large as the crystal's primitive cell and folds its bands.", "Spin–orbit coupling, which is left out, may narrow or close this gap.", "In our tests on 266 insulators with bismuth, it took 0.45 eV off the gap in the median, and up to 1.7.", "HSE06 with spin–orbit coupling isn't set up here for magnets.", "The remaining notes are on the crystal's structure and ground state.", "A non-collinear magnetic order, of which none was calculated, may be lower.", "The ground state's band edges weren't searched for again with spin–orbit coupling, so its gap with that may be too wide. The ground state's two gaps alone don't show whether spin–orbit coupling has inverted the bands.", "r²SCAN+rVV10 can choose the wrong magnetic order, or give one to a crystal that really has none."], "caution": "The crystal's structure or ground state is in some doubt; see the notes after the results.", "structure": {"cell": {"a": 13.452, "b": 4.096, "c": 12.434, "beta": 105.13}, "sites": [["Bi", "2a", 0, 0, 0], ["Bi", "2a", 0.1441, 0, 0.4313], ["Bi", "2a", 0.309, 0, 0.1499], ["Bi", "2a", 0.6507, 0, 0.7406], ["Mn", "2a", 0.8886, 0, 0.5664], ["Se", "2a", 0.0147, 0, 0.7658], ["Se", "2a", 0.281, 0, 0.6393], ["Se", "2a", 0.3438, 0, 0.9397], ["Se", "2a", 0.5187, 0, 0.5261], ["Se", "2a", 0.662, 0, 0.0285], ["Se", "2a", 0.7653, 0, 0.3679], ["Se", "2a", 0.9653, 0, 0.2151]], "relaxed_in": "r²SCAN+rVV10", "starting_structure": "a calculated one from the Alexandria database"}, "values": {"band_gap_eV": 1.31, "gap_type": "direct", "least_direct_gap_eV": 1.31, "band_gap_with_spin_orbit_eV": null}, "ground_state": {"method": "r²SCAN+rVV10", "program": "dft", "energy_above_hull_meV_per_atom": 21, "band_gap_eV": 0.95, "band_gap_with_spin_orbit_eV": 0.28, "magnetic_order": "antiferromagnetic"}, "notes_on_the_results": {"notes": ["The remaining notes are on the crystal's structure and ground state.", "Another structure of this formula, one built by analogy with a form of Bi₄MnS₇, in space group C2/m, lies 10 meV per atom below the crystal."]}, "run_times": {"this_property": ["HSE06 single point with band energies (24 atoms, 18 k-points, bands at 11 k-points, spin-polarised): 2.6 min on 32 vCPUs (AMD EPYC).", "PBEsol+U single point (24 atoms, 6 k-points, spin-polarised): 20 s on 4 vCPUs (AMD EPYC).", "HSE06 single point (24 atoms, 18 k-points, spin-polarised): 73 s on 32 vCPUs (AMD EPYC).", "Together these used 2.1 vCPU-hours."]}}